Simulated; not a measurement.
{"formula": "Sc2MnIr3", "space_group": "P6_3/mmc", "property": "altermagnetism and spin splitting", "method": {"name": "r²SCAN", "program": "dft", "known_error": "Its classing of a given order agreed with a second analysis for all 137 antiferromagnets in our tests, so it is as sure as the calculated order and structure."}, "notes": ["In the calculated order, spins are opposed in half of the Mn–Mn pairs at 3.98 Å and in 2/3 at 5.32 Å. The real crystal's pattern can be another.", "The values leave out spin–orbit coupling.", "The remaining notes are on the crystal's structure and ground state.", "r²SCAN can give a metal moments that are too large, or that the real one lacks, and can choose the wrong order."], "caution": "The crystal's structure or ground state is in some doubt; see the notes after the results.", "values": {"is_altermagnet": false, "largest_spin_moment_within_a_sphere_μB": 3.21, "best_other_order_less_best_altermagnet_meV_per_magnetic_atom": -80}, "structure": {"cell": {"a": 5.317, "c": 7.966}, "sites": [["Sc", "4f", "1/3", "2/3", 0.064], ["Mn", "2a", 0, 0, 0], ["Ir", "6h", 0.8295, 0.659, 0.25]], "relaxed_in": "r²SCAN", "starting_structure": "a calculated one from the Open Quantum Materials Database"}, "ground_state": {"method": "r²SCAN", "program": "dft", "energy_above_hull_meV_per_atom": 74, "magnetic_order": "antiferromagnetic"}, "notes_on_the_results": {"notes": ["It isn't an altermagnet, since a translation takes one spin's atoms to the other's, which makes the two spins' bands the same at every k-point. Of the orders that were searched, the best altermagnet lies 80 meV per Mn higher. That compares the best order of each sort on the structure and k-points of the search's rougher runs, and so leaves out what each gains by relaxing.", "The remaining notes are on the crystal's structure and ground state.", "A non-collinear magnetic order, of which none was calculated, is likely to be lower.", "In its magnetic order, a distortion shifts atoms by up to 0.02 Å, which is averaged out in the structure that is given."]}}